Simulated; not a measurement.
{"what": "The passage of one Na atom through graphene with a six-atom hole (one ring) whose 6 rim atoms are replaced by N.", "series": ["Metals through graphene with a six-atom hole (one ring) whose 6 rim atoms are replaced by N (the metal changes)", "Na through openings in graphene (the opening changes)"], "method": "Plane-wave PAW DFT in our DFT code, with a smooth cutoff about 510 eV, Gaussian smearing of 0.05 eV, a dipole correction and a search for lower electronic states at each minimum and top. Structures, and every value that names no other method, are from r²SCAN+rVV10 on a shifted 2×2 k-mesh, at its own lattice constant. The values of HSE06+rVV10, rev-vdW-DF2, RPBE are single points at those structures, and not their own minima or saddles. HSE06's rVV10 has our DFT code's own fitted damping. RPBE has no dispersion. Each value under energies includes the change that r²SCAN+rVV10 gave on a shifted 4×4 k-mesh. The periodic cell is neutral, with one guest, and the sheet free-standing, with no substrate, metal film or field. Energies are static, with no zero-point or thermal terms, and with collinear spin and no spin–orbit coupling.", "search": "The learned potential PET-MAD-S 1.6 proposed the structures: it dropped the atom on up to ten spots of each face (or of one, where they're alike) and put it at 16 random places in the sheet, all within 3.4 Å of the defect's middle. The minima and tops given here were then relaxed in r²SCAN+rVV10, with every atom free and the cell fixed, the tops by a climbing elastic band. The atom was also dropped into the widest channel in r²SCAN+rVV10 itself. The path is the lowest over all those hops, which may be joined through copies by symmetry. Hops that looked far lower than the highest weren't climbed. No path was tried on which the atom stays behind in place of one of the sheet's, so a lower route may exist.", "lab_check": "The barriers are unchecked, as we found no measured one for a metal's passage through a known opening. Against related measurements, mostly on supported sheets or bulk crystals, r²SCAN+rVV10 missed two of our marks. Taking a top under the free atom's energy plus 0.3 eV as passable, it gave 4 of 5 reported outcomes (3 of them inferred with DFT's help), but not the only one that was blocked, Au at bilayer silica. For K on graphene it gave a binding 46% (0.46 eV) stronger, and a height just over 7% lower, than those on graphite, against marks of 25% and 7%. It met our marks on 6 bond lengths in graphene's holes (1.2% off on average; 4 are EXAFS fits of N-doped carbon powders) and on adatoms' sites and magnetism (5 of 6 right, but not Co's site).", "known_errors": "The search can miss a lower path or minimum. A second one, with other random starts and twice the effort, moved 5 of 58 random cases' barriers by over 0.1 eV: one down by 0.4 eV (53%), and four up by 8 to 14%. Another learned potential led DFT to a barrier over 0.1 eV lower in 2 of 27 (by 4 to 5%), and to such a deeper minimum in 1 of 28 (by 7% of its binding). Cells about twice as large moved 10 barriers by 0.05 eV on average (1.5% of their mean, but 45% of the smallest), and their binding energies by up to 7%, though the cases that depend most on the k-mesh weren't among them. In 4 cases VASP, on the same structures, differed by up to 0.02 eV in the barrier (at most 8%) and up to 0.13 eV in the binding energy (29% of that one).", "definitions": "A minimum counts if the guest has pulled none of the sheet's atoms from its place and lies within 4.2 Å of the defect's axis, or else only where no other was found. A landing is the lowest such one that an atom dropped from that side relaxed into, which can lie within the sheet, or at which the proposed paths stopped at over 0.5 Å from the middle on that side, if the way from there has the same top. A barrier is the path's top over that landing, so it leaves out the energy to get away again afterwards. The binding energy is the free atom's and the empty sheet's, less that of the deepest minimum that counts, which needn't lie on the path. A height is over the sheet's middle plane, as that lies about the atom. The solid metal is bcc Na.", "empty_sheet": {"cell": "C60N6", "unstrained_lattice_constant_A": 2.455, "faces_are_alike": true, "widest_straight_channel_radius_to_the_nuclei_A": 2.84, "buckling_A": 0.01, "cell_moment_muB": {"r²SCAN+rVV10": 0.0, "HSE06+rVV10": 0.0, "rev-vdW-DF2": 0.0, "RPBE": 0.0}, "work_function_of_the_upper_face_eV": 4.77, "about": "This is the lowest form that was found from starts near the plain cut. One whose atoms have hopped to other sites could be lower.", "largest_move_as_the_opening_relaxed_A": 0.07}, "free_atom_moment_muB": {"r²SCAN+rVV10": 1.0, "HSE06+rVV10": 1.0, "rev-vdW-DF2": 1.0, "RPBE": 1.0}, "outcome": "From above the atom relaxes as far as it does from below, so no barrier was found on the way in. What holds it back is the depth of its minimum. In r²SCAN+rVV10 the opening holds the atom 3.7 eV more tightly than the perfect sheet does, so getting away costs more than passing.", "energies": {"barrier_from_above_eV": {"r²SCAN+rVV10": 0.0}, "binding_energy_eV": {"r²SCAN+rVV10": 4.59, "HSE06+rVV10": 4.37, "rev-vdW-DF2": 4.39, "RPBE": 4.11}, "deepest_minimum_over_the_solid_metal_eV": {"r²SCAN+rVV10": -3.46}, "deepest_minimum_over_an_adatom_on_the_perfect_sheet_eV": {"r²SCAN+rVV10": -3.67, "HSE06+rVV10": -3.57, "rev-vdW-DF2": -3.69, "RPBE": -3.67}}, "agreement": {"binding_energy": "The 4 functionals span 0.48 eV (10% of r²SCAN+rVV10's value), and agree on the sign."}, "landing_from_above": {"height_A": 0.0, "nearest_neighbours_A": {"N": [2.81, 2.82, 2.82, 2.83, 2.84, 2.84]}, "guest_hirshfeld_moment_muB": 0.0, "guest_bader_charge_e": 0.92, "largest_move_of_a_sheet_atom_A": 0.02, "cell_moment_muB": {"r²SCAN+rVV10": 0.0, "HSE06+rVV10": 0.0, "rev-vdW-DF2": 0.0, "RPBE": 0.0}, "work_function_of_the_upper_face_eV": 3.91}, "structures": {"about": "Cartesian positions in Å, from r²SCAN+rVV10, of the guest and of 24 of the sheet's atoms about its way.", "cell": [[14.728, 0.0, 0.0], [-7.364, 12.755, 0.0], [0.0, 0.0, 14.0]], "empty": ["C -1.16 3.50 0.00", "N 0.00 2.84 0.00", "C 2.45 -2.76 0.00", "N 2.46 -1.42 0.00", "N 2.46 1.42 -0.01", "C 3.62 0.74 -0.01", "C 1.16 3.50 -0.01", "C 2.45 2.76 -0.01", "C 3.62 -0.74 -0.01", "C -3.67 -3.53 0.00", "C -4.89 -1.41 0.00", "C -4.89 1.41 0.00", "C -3.62 0.74 0.01", "C -1.22 -4.94 0.01", "C -2.45 -2.76 0.01", "C -1.16 -3.50 0.01", "C -3.62 -0.74 0.01", "N -2.46 -1.42 0.01", "N -2.46 1.42 0.00", "C -3.66 3.53 0.00", "C -2.45 2.76 0.00", "C 1.22 -4.94 0.00", "N 0.00 -2.84 0.00", "C 1.16 -3.50 0.00"], "landing_from_above": ["Na -0.02 -0.01 0.00", "C -1.17 3.50 -0.01", "N 0.00 2.83 -0.01", "C 2.44 -2.76 0.00", "N 2.45 -1.41 0.00", "N 2.45 1.42 -0.01", "C 3.61 0.74 0.00", "C 1.17 3.50 -0.01", "C 2.45 2.76 -0.01", "C 3.61 -0.74 0.00", "C -3.66 -3.53 -0.01", "C -4.88 -1.41 0.00", "C -4.89 1.41 0.02", "C -3.61 0.74 0.01", "C -1.22 -4.93 0.01", "C -2.45 -2.77 0.00", "C -1.17 -3.50 0.01", "C -3.61 -0.74 0.01", "N -2.45 -1.42 0.01", "N -2.45 1.41 0.01", "C -3.66 3.53 0.01", "C -2.44 2.76 0.00", "C 1.22 -4.93 0.01", "N 0.00 -2.83 0.01", "C 1.17 -3.50 0.01"]}, "run_times": ["relaxation with r²SCAN+rVV10 in our DFT code (2 atoms): 4 s on 8 vCPUs (AMD EPYC).", "starting structures, relaxed by the learned potential PET-MAD-S 1.6 (66 atoms): 56 s on 4 vCPUs (AMD EPYC).", "r²SCAN+rVV10 relaxations in our DFT code, with searches for lower electronic states, 8 runs (66 to 67 atoms): 69 to 479 s each on 16 vCPUs (AMD EPYC, Intel Xeon).", "a search for resting places and paths, by the learned potential PET-MAD-S 1.6 (67 atoms): 90 s on 8 vCPUs (AMD EPYC).", "single points in our DFT code, with searches for lower electronic states, by r²SCAN+rVV10, rev-vdW-DF2, RPBE, 3 runs (1 to 67 atoms): 56 to 268 s each on 16 vCPUs (AMD EPYC).", "HSE06+rVV10 single point in our DFT code, started from r²SCAN+rVV10's, with searches for lower electronic states, 3 runs (1 to 67 atoms): 15 to 32 s each on one H200.", "r²SCAN+rVV10 relaxation of the solid metal in our DFT code (1 atoms): 18 s on 8 vCPUs (AMD EPYC)."]}